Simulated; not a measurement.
{"film": "amorphous In–Ga–Zn oxide (In:Ga:Zn = 1:1:2)", "defect": "an oxygen vacancy", "method": "Plane-wave PAW DFT in VASP 6.6.1, with the potentials In_d, Ga_d_GW, Zn, O and H, at 450 eV, in a periodic amorphous cell of about 72 metal atoms, made self-consistent at the one k-point (¼, ¼, ¼). Each run begins with a rough one in PBEsol, which in a charged cell gives a BRMIX warning, as it starts from neutral atoms. Every run is a single point at a structure that r²SCAN relaxed in our DFT code, in a cell that a learned potential had quenched. A defect's structure is a minimum from a search about one site. It needn't be the lowest there, nor its charge the stable one. The cell has one defect for about 100 O, and a uniform background cancels any charge. Its O are matched to the perfect film's by the least movement, which also names any vacant site, and a distance from the defect is from the nearest of that site and its H. r²SCAN and LAK are meta-GGAs, and HSE06 is a screened hybrid. A hyperfine coupling, as ESR or ENDOR sees it, is between the cell's one unpaired electron and a nucleus, with the atoms at rest, scalar relativity and no spin–orbit coupling. It has an isotropic (Fermi contact) part and a dipolar one, and its principal values include both. The core's polarisation is included for O, and left out for the metals. The nuclear g-factors are 5.586 for ¹H, −0.758 for ¹⁷O, 1.231 for ¹¹⁵In, 1.344 for ⁶⁹Ga and 0.350 for ⁶⁷Zn, from PySCF's table. An atom's spin is that within its own sphere, so the atoms' spins add up to less than one, and H's small sphere holds only about 37% of a neutral H atom's. The spread is the share of the atoms over which the spin lies, by the participation ratio of their spins' sizes. The pattern's standard deviation is that in field of all the ESR lines together, resolved splittings included, from the couplings of all the cell's In, Ga and H, taken as those isotopes, over all directions, at a g of 2 and in a much greater field. It isn't one line's width, and where one nucleus gives most of it, ESR may see separate lines. In, Ga and Zn count as bonded to O within 2.65, 2.35 and 2.5 Å, and to H within 2.45, 2.2 and 2.25, and H to O within 1.3.", "film's_making": "The film is modelled by 8 cubic, periodic and stoichiometric cells of 162 atoms, with no surface and no hydrogen of their own. A learned potential cooled each from a melt, at 30 K/ps from 1,900 to 700 K, at no pressure. Most compositions were cooled more slowly, but those like this one then tend to crystallise. r²SCAN relaxed the cells to zero pressure, though a cube keeps a shear stress of about 1 GPa, and aged them: it put a vacancy (neutral, and +2) or a proton at each O, or a hydride beside each metal atom, relaxed, undid that and relaxed again, and kept any form that was over 0.04 eV lower with no O–O or metal–metal bond. A wider search can still find lower ones. A sputtered or ALD film isn't made so, and its structure may differ.", "known_errors": "Such a form is almost never the stable one, and many sites have none. Of about 2,100, 99% lay over the mean of the two neighbouring charges in HSE06, and a neutral H atom by 1.7 to 3.2 eV. In eight small radicals in r²SCAN, each element's largest principal values were on average within 3% of those of PySCF with all electrons. In another, whose spin lies in a p orbital of O, r²SCAN's isotropic part there was 50% too large, and HSE06's 4%. At a Zn with spin in its d shell, the core's term that is left out can exceed the isotropic coupling. In six defects' cells in r²SCAN, four k-points moved the largest isotropic coupling by at most 3%, though in three the gap closed, so a larger cell, which wasn't tried, might not hold the electron so. LAK's and HSE06's values are at r²SCAN's structure, and would differ at their own. No second code has repeated a film.", "lab_check": "Against the largest principal values at ten nuclei, of interstitial Zn in ZnSe, H in CaF₂, muonium in MgO and the radicals ZnH, GaO and InO, HSE06's median miss was 5%, with eight within 30%, which passes our bars of 15% and three quarters. r²SCAN's was 5%, and LAK's 6%. But the only Ga and In among them, in GaO and InO, were 46 and 68% too small in HSE06, 30 and 44% in r²SCAN, and 10 and 12% in LAK. We found no measured coupling of a vacancy, or in a film.", "series": "Hyperfine couplings: oxygen vacancies in amorphous In–Ga–Zn oxide (In:Ga:Zn = 1:1:2)", "cell": {"name": "cell 4, site 83, from a later search", "atoms_with_no_defect": "In18 Ga18 Zn36 O90", "side_Å": 12.73, "film's_density_g/cm³": 5.67}, "charge": "+1", "metals_about_the_vacant_site_in_the_perfect_film": "InGa2", "atoms_within_4_Å_of_the_defect_or_described_below,_by_their_numbers_in_this_cell,_xyz_in_Å": "the vacant site: 0.00 0.00 0.00; Ga 30: 1.18 0.73 -1.22; In 10: 1.72 -1.23 0.77; O 156: 2.32 -0.66 -1.23; O 152: 0.27 0.76 -2.76; O 119: -2.31 -0.70 1.64; Ga 25: -2.18 1.09 1.79; O 115: -2.78 -0.04 -1.25; O 92: 1.88 2.31 -0.66; Zn 47: -0.89 -2.53 -1.49; O 133: 0.83 -2.86 -0.76; O 78: 0.52 -2.15 2.19; O 150: -0.73 2.08 2.22; O 87: 2.74 0.55 1.73; Ga 22: -3.21 -1.25 0.03; Ga 21: -1.21 -1.79 2.71; O 83: -2.70 2.16 0.39; O 95: -2.21 -2.79 -0.13; Zn 64: 2.80 2.40 1.25; Zn 49: -0.55 2.46 -2.98; In 7: 4.22 -0.95 -2.00; In 13: 3.92 2.84 -1.53", "about_this_form": ["In r²SCAN this form's highest filled level lies over the conduction edge or within 0.6 eV of it, so in a larger cell the band may take its electrons.", "The perfect film here is a lower form of the cell, to which the search for this defect led."], "electrons": "one more than O²⁻, OH⁻, H⁻ and H₂ need", "spin's_spread": {"r²SCAN": 0.069, "LAK": 0.065, "HSE06": 0.054}, "atom_with_the_most_spin_in_its_sphere": {"r²SCAN": "Ga 30", "LAK": "Ga 30", "HSE06": "Ga 30"}, "nuclei,_which_are_any_H_and_the_atoms_with_the_most_spin_or_contact_density": [{"nucleus": "⁶⁹Ga of atom 30", "neighbours": "O at 1.79, 1.81 and 1.82 Å; nearest metal In at 2.85 Å", "from_the_defect_Å": 1.85, "in_the_perfect_film": "O at 1.80, 1.81, 1.83 and 1.87 Å; nearest metal In at 2.89 Å", "moved_from_there_Å": 0.06, "spin_in_s,_p_and_d": {"r²SCAN": "0.055 0.066 0.012", "LAK": "0.058 0.067 0.011", "HSE06": "0.060 0.071 0.014"}, "isotropic_coupling_MHz": {"r²SCAN": 1072, "LAK": 1116, "HSE06": 1132}, "principal_values_MHz": {"r²SCAN": [1024, 1026, 1167], "LAK": [1063, 1065, 1221], "HSE06": [1081, 1083, 1233]}}, {"nucleus": "¹¹⁵In of atom 10", "neighbours": "O at 2.07, 2.12, 2.16, 2.26 and 2.40 Å; nearest metal Ga at 2.85 Å", "from_the_defect_Å": 2.25, "in_the_perfect_film": "O at 2.08, 2.14, 2.17, 2.21, 2.27 and 2.37 Å; nearest metal Ga at 2.89 Å", "moved_from_there_Å": 0.07, "spin_in_s,_p_and_d": {"r²SCAN": "0.035 0.024 0.009", "LAK": "0.035 0.026 0.009", "HSE06": "0.043 0.027 0.010"}, "isotropic_coupling_MHz": {"r²SCAN": 1051, "LAK": 978, "HSE06": 1199}, "principal_values_MHz": {"r²SCAN": [1017, 1021, 1115], "LAK": [940, 944, 1050], "HSE06": [1160, 1163, 1273]}}, {"nucleus": "¹⁷O of atom 156", "neighbours_(and_how_many_O_each_metal_has)": "Ga at 1.81 Å (3 O), In at 2.07 Å (5 O), In at 2.16 Å (5 O)", "from_the_defect_Å": 2.71, "in_the_perfect_film": "Ga at 1.81 Å (4 O), In at 2.04 Å (5 O), In at 2.17 Å (6 O)", "moved_from_there_Å": 0.04, "spin_in_s,_p_and_d": {"r²SCAN": "0.011 0.059 0.000", "LAK": "0.011 0.062 0.000", "HSE06": "0.013 0.062 0.000"}, "isotropic_coupling_MHz": {"r²SCAN": -101, "LAK": -102, "HSE06": -114}, "principal_values_MHz": {"r²SCAN": [-88, -89, -125], "LAK": [-90, -90, -125], "HSE06": [-100, -101, -140]}}, {"nucleus": "¹⁷O of atom 92", "neighbours_(and_how_many_O_each_metal_has)": "Ga at 1.82 Å (3 O), Zn at 1.99 Å (4 O), Zn at 2.12 Å (4 O), In at 2.28 Å (6 O)", "from_the_defect_Å": 3.05, "in_the_perfect_film": "Ga at 1.83 Å (4 O), Zn at 1.99 Å (4 O), Zn at 2.11 Å (4 O), In at 2.25 Å (6 O)", "moved_from_there_Å": 0.03, "spin_in_s,_p_and_d": {"r²SCAN": "0.005 0.031 0.000", "LAK": "0.005 0.037 0.000", "HSE06": "0.006 0.031 0.000"}, "isotropic_coupling_MHz": {"r²SCAN": -48.2, "LAK": -49.8, "HSE06": -50.4}, "principal_values_MHz": {"r²SCAN": [-41.6, -41.6, -61.5], "LAK": [-42.7, -42.8, -63.9], "HSE06": [-43.5, -43.8, -63.9]}}, {"nucleus": "¹¹⁵In of atom 7", "neighbours": "O at 2.06, 2.07, 2.10, 2.15 and 2.16 Å; nearest metal Zn at 3.00 Å", "from_the_defect_Å": 4.77, "in_the_perfect_film": "O at 2.04, 2.06, 2.10, 2.15 and 2.17 Å; nearest metal Zn at 3.01 Å", "moved_from_there_Å": 0.05, "spin_in_s,_p_and_d": {"r²SCAN": "0.012 0.005 0.002", "LAK": "0.011 0.006 0.002", "HSE06": "0.013 0.006 0.002"}, "isotropic_coupling_MHz": {"r²SCAN": 361, "LAK": 316, "HSE06": 354}, "principal_values_MHz": {"r²SCAN": [354, 356, 374], "LAK": [309, 310, 330], "HSE06": [346, 347, 370]}}, {"nucleus": "¹¹⁵In of atom 13", "neighbours": "O at 2.14, 2.14, 2.14, 2.16, 2.21 and 2.28 Å; nearest metal Zn at 3.03 Å", "from_the_defect_Å": 5.08, "in_the_perfect_film": "O at 2.14, 2.14, 2.14, 2.17, 2.22 and 2.25 Å; nearest metal Zn at 3.02 Å", "moved_from_there_Å": 0.01, "spin_in_s,_p_and_d": {"r²SCAN": "0.004 0.001 0.000", "LAK": "0.004 0.001 0.000", "HSE06": "0.004 0.001 0.000"}, "isotropic_coupling_MHz": {"r²SCAN": 119, "LAK": 98, "HSE06": 103}, "principal_values_MHz": {"r²SCAN": [117, 117, 122], "LAK": [97, 97, 102], "HSE06": [102, 102, 107]}}], "ESR_pattern's_standard_deviation_mT": {"whole": {"r²SCAN": 123.9, "LAK": 115.9, "HSE06": 137.2}, "without_the_nucleus_that_adds_most": {"r²SCAN": 60.8, "LAK": 57.7, "HSE06": 60.6}}, "run_times": ["r²SCAN single point with spin, and hyperfine couplings, in VASP (161 atoms): 2,497 s on 16 vCPUs (AMD EPYC).", "LAK single point with spin, and hyperfine couplings, in VASP (161 atoms): 2,122 s on 16 vCPUs (AMD EPYC).", "HSE06 single point with spin, and hyperfine couplings, in VASP (161 atoms): 3,396 s on 32 vCPUs (Intel Xeon)."]}